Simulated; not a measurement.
{"fragment": "Al(CH3)2", "formula": "AlC2H6", "covered_by": "CH3*, 10 in the cell, or 6.8 a nm²", "face": "θ-CuAl₂(001)", "about": "Part of a network of reactions for the thermal atomic layer deposition of CuAl2 on itself. The slab was cut from the crystal at rev-vdW-DF2's lattice (a = 6.044, c = 4.870 Å), and is 7.1 Å thick, with its lowest 55% of atoms held and Al outermost. In rev-vdW-DF2 it had the lowest surface energy of 29 endings of 9 low-index faces that aren't polar, each in its smallest cell, at chemical potentials midway between those of the film's equilibria with its two neighbouring solids. In rev-vdW-DF2's tests of this slab with Cl, CO and an adatom, a finer k-mesh than the energies' moved an energy of adsorption by up to 0.07 eV (5.8%), a wider cell (where the site was the same) by 0.02 eV (1.8%), and more held layers by 0.10 eV (8.0%), where the percentages are of those energies' mean size. The film is taken to be this form of the crystal, though it may grow in another, or be amorphous.", "method": "Plane-wave PAW DFT in our DFT code. rev-vdW-DF2 made the structures and vibrations, from starts that learned potentials proposed, and r²SCAN+rVV10, optB88-vdW and RPBE are single points on those structures. optB88-vdW is close kin to rev-vdW-DF2, so their agreement shows little. RPBE has no dispersion, so it binds large fragments too weakly, to the slab and to each other. A star marks what is adsorbed. Energies are electronic, with no zero-point energy unless they say so. PET-MAD ran with D3 dispersion. The slab is Al64Cu24, with its lowest 48 atoms held, in a cell of 1.46 nm² by 25 Å, with a dipole correction. Its k-mesh is 3×3 for structures and 3×3 for energies, which are extrapolated from a Gaussian smearing of 0.2 eV. Each energy had a search for lower electronic states. rev-vdW-DF2's also tested for a magnet, and the other methods have spin only where it found one. In a bond or a structure the slab's atoms are marked (s) and the layer's (l), and z is from the slab's highest atom under the layer alone. Atoms count as bonded within 1.22 times the sum of their covalent radii plus 0.1 Å, and hollows of different stacking aren't told apart. Wavenumbers are with the slab held still, so by the reduced mass the stretch of a bond to one of its atoms is too low, by up to about half where that atom is much the lighter. The layer is held still too, so the stretch of a heavy atom's bond to one of its light atoms can be several times too low. The layer's copies are spectators, and whatever the equation names is added to them. Every structure has that same count, which stay whole on the slab but are arranged anew, and its energy is taken against the layer alone, as its own search arranged it, which needn't be the lowest way. What is added can squeeze the spectators into the rest of a small cell, which can cost more than on a wide face at this coverage. Only a metal atom that is added, bare or in a complex, may bond to spectators, and not if one of its ligands is their like. Any other bond to one counts as another species, and so as another step. Whether such a layer would form, or last at a process's temperature, isn't tested here.", "the_layer_alone_in_rev-vdW-DF2": {"copies_by_their_bonds": {"C to 1 Al": 10}, "it_rebuilds_the_face": "It moves atoms of the slab by up to about 0.9 Å."}, "known_errors": ["Against 9 binding energies of H, O and small molecules on Ru, Rh and Ir, derived from measurements, the mean absolute error was 0.33 eV (29% of the mean size) in rev-vdW-DF2, 0.49 (43%) in r²SCAN+rVV10, 0.33 (29%) in optB88-vdW and 0.29 (25%) in RPBE. In rev-vdW-DF2, all of them were too strong. RPBE's error is mostly that of NH₃ and two alkanes, which it binds too weakly or not at all. In rev-vdW-DF2, 7 differences between them of over 0.2 eV (0.61 on average) were 25% off, and 100% had the right sign. So rev-vdW-DF2 missed our pass mark (0.2 eV and 25%, with differences under 50% off and 85% right in sign). Trends between faces are barely tested. No measured case had a halogen, a precursor or a large ligand, or was on Mo or a compound.", "In all 26 whole reactions that were checked against tabulated enthalpies (of metal halides, carbonyls and RuO₄), all four methods put the way from the gaseous precursor to the film too far uphill, by a mean 1.6 to 1.9 eV a molecule (47% to 57% of the mean size). Their spread doesn't show this error, and how it's shared among the steps is unknown.", "That check is of clean faces. Among spectators only two values were checked, water's binding among O on Ru and CO's barrier to burning among O on Rh (with 0.44 of a layer, against the measured 0.5), and the mean absolute error was 0.18 eV (20% of the mean size) in rev-vdW-DF2, 0.33 (37%) in r²SCAN+rVV10, 0.18 (21%) in optB88-vdW and 0.27 (30%) in RPBE. These are too few for a pass.", "A lower arrangement may exist. A fragment that is no step's reactant has seldom had such a start.", "Of 161 random states and tops on covered faces, a search twice as long from another seed found one lower by over 0.1 eV for 29 (18%), by 1.12 eV at most, and only a higher one for 25. It found one for 1 of the 2 that had none.", "In 14 random cases with no spin in the narrower cells, VASP's r²SCAN+rVV10 gave the saddles' heights over their two ends within 0.008 eV of this program's on average (1.0% of their mean size), and 0.04 eV at worst."], "search": "The learned potential PET-MAD relaxed 64 starts, and then 32 changes to the lowest. Some were set aside, as it bonded to a spectator (20 starts); a spectator rose out of contact with the slab (7 starts). Another learned potential relaxed the lowest again. DFT relaxed 5 of the proposed structures.", "reaction": "Al(solid) + 2 CH4(g) → Al(CH3)2* + H2(g)", "its_energy_eV": {"covered": {"rev-vdW-DF2": 1.39, "r²SCAN+rVV10": 1.19, "optB88-vdW": 1.25, "RPBE": 2.58, "range": "1.39 eV, 87% of their mean size (0.20 eV without RPBE)", "signs": "agree"}, "clean": {"rev-vdW-DF2": 0.77, "r²SCAN+rVV10": 0.75, "optB88-vdW": 0.66, "RPBE": 1.39}}, "rise_from_the_clean_face_eV": {"rev-vdW-DF2": 0.62, "r²SCAN+rVV10": 0.44, "optB88-vdW": 0.6, "RPBE": 1.19, "range": "0.75 eV, 105% of their mean size (0.18 eV without RPBE)", "signs": "agree"}, "in_rev-vdW-DF2": {"bonded": "Al to 3 Al", "bonded_on_the_clean_face": "Al to 4 Al and 1 Cu; C to 1 Al", "bonds_to_the_slab_Å": {"Al1–Al(s)": [2.65, 2.99, 3.1]}, "own_bonds_Å": {"Al1–C2": 1.98, "C2–H3": 1.1, "C2–H4": 1.1, "C2–H5": 1.1, "Al1–C6": 1.99, "C6–H7": 1.1, "C6–H8": 1.11, "C6–H9": 1.1}, "bader_charge_e": 0.14, "bader_charges_e": {"Al1": 1.56, "C2": -0.71, "H3": 0.0, "H4": -0.0, "H5": 0.0, "C6": -0.7, "H7": -0.03, "H8": 0.0, "H9": 0.0}, "work_function_eV": {"the_layer_alone": 4.59, "with_it": 4.47}, "wavenumbers_cm-1": "68 93 111 116 133 154 170 222 247 541 553 583 620 631 700 1144 1167 1385 1391 1396 1406 2910 2928 2984 2989 3013 3046", "to_the_nearest_spectators_Å": ["H4–H(l) 2.03", "H9–H(l) 2.04", "H4–H(l) 2.15"], "structure_Å": "Al1 0.00 0.00 1.91; C2 -1.15 0.74 3.34; H3 -1.28 -0.03 4.11; H4 -2.15 1.10 3.06; H5 -0.62 1.59 3.81; C6 1.14 -1.42 2.71; H7 1.84 -1.98 2.07; H8 1.74 -0.88 3.46; H9 0.52 -2.14 3.26; Al(s) 0.04 -1.69 -0.56; Al(s) 0.84 1.27 -0.25; Al(s) -1.83 0.27 -0.58; H(l) -3.43 1.38 1.51; H(l) -0.03 -3.79 2.19; H(l) -2.32 3.17 2.49"}, "notes_on_the_results": {"doubts": ["Al(CH3)2*, with the layer, moves an atom of the slab by about 0.97 Å, so it doesn't simply lie on the face as that was cut."]}, "run_times": ["a search for a fragment's layers with the learned potential PET-MAD (168 atoms): 4,429 s on 16 vCPUs (AMD EPYC).", "anneals by molecular dynamics, and relaxations with a learned potential, and not DFT (128 atoms): 102 s on one shared H100.", "relaxations with a learned potential, and not DFT, 2 runs (128 to 137 atoms): 1 to 2 s each on one shared H100.", "rev-vdW-DF2 relaxation of a slab in our DFT code, 10 runs (128 to 137 atoms): 74 to 983 s each on 16 vCPUs (AMD EPYC, Intel Xeon).", "rev-vdW-DF2 single point on a slab in our DFT code, with a search for lower electronic states, 5 runs (128 to 137 atoms): 90 to 346 s each on 16 vCPUs (AMD EPYC, Intel Xeon).", "a search for a fragment's poses with the learned potential PET-MAD (97 atoms): 646 s on 16 vCPUs (AMD EPYC).", "a search for a fragment's poses among spectators with the learned potential PET-MAD (137 atoms): 1,093 s on 16 vCPUs (Intel Xeon).", "r²SCAN+rVV10 single point on a slab in our DFT code, with a search for lower electronic states, 2 runs (128 to 137 atoms): 405 to 510 s each on 16 vCPUs (Intel Xeon).", "optB88-vdW single point on a slab in our DFT code, with a search for lower electronic states, 2 runs (128 to 137 atoms): 42 to 111 s each on 16 vCPUs (Intel Xeon).", "RPBE single point on a slab in our DFT code, with a search for lower electronic states, 2 runs (128 to 137 atoms): 58 to 181 s each on 16 vCPUs (Intel Xeon).", "rev-vdW-DF2 force constants of an adsorbate by finite differences in our DFT code, 2 runs (137 atoms): 1,116 to 2,563 s each on 16 vCPUs (Intel Xeon)."]}